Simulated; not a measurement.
{"formula": "Au4ZnAl", "space_group": "C2/c", "property": "Bader charges", "method": {"name": "r²SCAN, with Bader's analysis of the density", "program": "our DFT code", "known_error": "In our tests on over 100 crystals, our DFT code's and VASP's mean charges of an element differed by 0.01 e in the median, and by about 0.3 e at most, in perchlorates, where our DFT code's match a calculation with all the electrons."}, "notes": ["Sites are numbered by element in the order of the structure's list, and are given only where an element's atoms differ by 0.05 e or more.", "A Bader charge is not an oxidation state: in a salt it's usually smaller, and in an alloy it also counts how the atoms share the space.", "Our own script averages the atoms' charges, and gives any maximum of the density on a bond between two like atoms of a non-metal or metalloid to those atoms.", "Electrons between the atoms, as in an electride, count as an atom's unless the density has a maximum there.", "The values leave out spin–orbit coupling."], "values": {"mean_charges_e": {"Au": -0.66, "Zn": 0.64, "Al": 1.99}, "charges_of_unlike_sites_e": {"Au1": -0.73, "Au2": -0.59}, "mean_basin_volumes_Å3": {"Au": 21.2, "Zn": 11.5, "Al": 6.2}}, "structure": {"cell": {"a": 7.002, "b": 9.985, "c": 6.203, "beta": 108.99}, "sites": [["Au", "8f", 0.1108, 0.194, 0.0917], ["Au", "8f", 0.1965, 0.4123, 0.4212], ["Zn", "4e", 0, 0.6324, 0.25], ["Al", "4e", 0, 0.9666, 0.25]], "relaxed_in": "r²SCAN", "starting_structure": "a calculated one from the Alexandria database"}, "ground_state": {"method": "r²SCAN", "program": "our DFT code", "energy_above_hull_meV_per_atom": 51, "magnetic_order": "none"}, "run_times": {"this_property": ["Our DFT code, r²SCAN single point with Bader charges (12 atoms, 420 k-points): 15 s on 16 vCPUs (AMD EPYC)."]}}